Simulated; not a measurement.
{"formula": "CsIF2", "space_group": "P6_3/mmc", "property": "effective masses", "method": {"name": "r²SCAN without spin–orbit coupling or phonons, as the bare bands' conductivity masses, averaged over each edge's carriers at 300 K", "program": "The DFT code and BoltzTraP2 26.3.1", "known_error": "We have no test on bands as narrow as its holes', whose masses depend strongly on the functional, and whose real carriers often hop as small polarons, while in our tests the electrons' masses of 12 semiconductors were 8% off HSE06's."}, "notes": ["A carrier's mass is the harmonic mean over directions.", "The distance to the next band is the least at one k-point, among the states within 0.1 eV of the edge.", "Spin–orbit coupling on its heavy atoms can change the masses markedly.", "Spin–orbit coupling splits a degenerate valence top, and can make the holes' density-of-states mass lighter.", "The remaining notes are on the crystal's structure and ground state.", "The gap of a halide in r²SCAN is typically 25 to 35% too narrow, by our tests.", "With spin–orbit coupling a gap in r²SCAN is usually too narrow, so it needn't be nearer the real one than the gap without."], "values": {"electron_mass_mₑ": 0.97, "electron_masses_by_direction_mₑ": {"in the ab plane": 1.2, "along c": 0.69}, "electron_density_of_states_mass_mₑ": 0.98, "effective_density_of_conduction_states_at_300_K_per_cm3": 2.5e+19, "conduction_bottom_at": "Γ", "distance_to_the_next_conduction_band_eV": 0.54, "hole_mass_mₑ": 4.5, "hole_masses_by_direction_mₑ": {"in the ab plane": 3.2, "along c": 21}, "hole_density_of_states_mass_mₑ": 7.6, "effective_density_of_valence_states_at_300_K_per_cm3": 5.3e+20, "valence_top_at": "Γ", "distance_to_the_next_valence_band_eV": 0.0}, "structure": {"cell": {"a": 4.981, "c": 12.269}, "sites": [["Cs", "2a", 0, 0, 0], ["I", "2c", "1/3", "2/3", 0.25], ["F", "4f", "1/3", "2/3", 0.0785]], "relaxed_in": "r²SCAN", "starting_structure": "a calculated one from the Alexandria database"}, "ground_state": {"method": "r²SCAN", "program": "dft", "energy_above_hull_meV_per_atom": 0, "magnetic_order": "none"}, "notes_on_the_results": {"notes": ["Two bands meet at the valence top, to within 5 meV."]}, "run_times": {"this_property": ["r²SCAN single point with band energies, 5 runs (8 atoms, 50 k-points): from 4 s (bands at 1 k-point) to 12 s (bands at 68 k-points) on 4 vCPUs (AMD EPYC), summing to 41 s.", "r²SCAN single point with band energies, 2 runs (8 atoms, 50 k-points, bands at 320 k-points): 9 to 10 s each on 16 vCPUs (AMD EPYC).", "BoltzTraP2, band interpolation and Boltzmann transport (8 atoms, 6 bands, 151 irreducible k-points): 18 s on 4 vCPUs (Intel Xeon).", "Together these used 9.0 vCPU-minutes."]}}